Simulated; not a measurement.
{"formula": "Y3Ge6N11", "space_group": "P4bm", "property": "relaxed structure and formation energy", "method": {"name": "r²SCAN", "program": "dft", "known_error": "On compounds other than oxides and halides in our tests, it missed measured formation enthalpies by 0.06 eV per atom and volumes by 1.6% on average. Its competing phases and elements may have used any of our builds. Put on one zero, their energies agreed within 0.13 meV per atom in nine of ten, but about one magnetic run in fifty ended in another state."}, "notes": ["A learned potential took the relaxation's first steps, and DFT finished it. No distortion of lower symmetry was looked for, except any that an order of spins or orbitals brings, so the crystal may be unstable against one.", "The hull is built from a list of measured and predicted phases of these elements, in the same method. Most of those were relaxed by a learned potential and then loosely by DFT, which in a few left the potential's cell as it was.", "In our tests the cohesive energies of 22 transition metals missed by 0.4 eV per atom on average, and a compound carries its elements' errors in proportion.", "A label such as Y1 counts that element's sites, in the structure's order.", "The formation energy is relative to hcp Y (ferromagnetic in r²SCAN, unlike the real metal; the moments lower that metal by about 40 meV per Y atom), diamond Ge and N₂ molecules.", "Our list of phases has no other structure of this formula, so none was compared.", "The relaxed crystal is itself among the listed phases, one from the Materials Project.", "The gap in r²SCAN is typically 20 to 30% too narrow, by our tests."], "values": {"formation_energy_eV_per_atom": -0.668, "energy_above_hull_meV_per_atom": 34, "cohesive_energy_eV_per_atom": 5.08, "band_gap_eV": 3.24, "gap_is_direct": false, "least_direct_gap_eV": 3.33, "density_g_per_cm3": 5.29, "volume_Å3_per_atom": 13.44, "magnetic_order": "none", "dimensions_of_bonding": 3, "is_polar": true, "nearest_neighbours_Å": {"Ge–N": 1.78, "Y–N": 2.31}, "neighbours": {"Y1": "8 N (4 at 2.54 and 4 at 2.57 Å) and 4 Ge at 3.19 Å", "Y2": "8 N (2 at 2.31 and 6 at 2.60 to 3.12 Å, the nearest two 96° apart) and 3 Ge (1 at 2.88 and 2 at 3.20 Å) [2 more N at 3.71 Å]", "Ge1": "4 N (1 at 1.78, 1 at 1.85 and 2 at 1.86 Å), 3 Y (1 at 2.88 and 2 at 3.20 Å) and 4 Ge (2 at 3.06 and 2 at 3.20 Å) [GeN₄ tetrahedron, angles 102 to 117°]", "Ge2": "4 N (1 at 1.81 and 3 at 1.84 Å), 5 Ge at 3.06 to 3.22 Å and 1 Y at 3.19 Å [GeN₄ tetrahedron, angles 99 to 116°]", "N1": "2 Ge at 1.78 Å (162° apart) and 2 Y at 2.73 Å", "N2": "3 Ge (2 at 1.84 and 1 at 1.85 Å) and 1 Y at 2.83 Å", "N3": "2 Ge at 1.81 and 1.84 Å (123° apart) and 2 Y at 2.31 and 2.54 Å", "N4": "2 Ge at 1.84 and 1.86 Å (112° apart) and 3 Y (1 at 2.57, 1 at 2.60 and 1 at 3.12 Å)"}, "shortest_distances_of_other_pairs_Å": {"Y–Y": 3.76}, "lowest_mixture_of_other_formulas": [{"formula": "Ge3N4", "space_group": "P6_3/m", "share_of_atoms": 0.7, "formation_energy_eV_per_atom": -0.164, "structure_is_from": "the Materials Project"}, {"formula": "YN", "space_group": "Fm-3m", "share_of_atoms": 0.3, "formation_energy_eV_per_atom": -1.959, "structure_is_from": "the Materials Project"}], "energy_above_that_mixture_meV_per_atom": 34}, "structure": {"cell": {"a": 10.261, "c": 5.107}, "sites": [["Y", "2a", 0, 0, 0], ["Y", "4c", 0.1824, 0.6824, 0.0075], ["Ge", "4c", 0.379, 0.879, 0.0792], ["Ge", "8d", 0.0799, 0.2071, 0.5624], ["N", "2b", 0.5, 0, 0.1345], ["N", "4c", 0.3506, 0.8506, 0.726], ["N", "8d", 0.0795, 0.8165, 0.7082], ["N", "8d", 0.0857, 0.2123, 0.2026]], "relaxed_in": "r²SCAN", "before_relaxation": {"source": "a calculated one from the Materials Project", "space_group": "P4bm", "cell": {"a": 10.37, "c": 5.165}, "sites": [["Y", "2a", 0, 0, 0], ["Y", "4c", 0.1833, 0.6833, 0.0028], ["Ge", "4c", 0.3788, 0.8788, 0.0812], ["Ge", "8d", 0.0812, 0.2059, 0.5628], ["N", "2b", 0.5, 0, 0.1284], ["N", "4c", 0.3469, 0.8469, 0.7304], ["N", "8d", 0.0778, 0.8166, 0.7099], ["N", "8d", 0.0871, 0.2115, 0.2036]]}}, "notes_on_the_results": {"notes": ["Through its 8 N, Y1 shares faces with 4 Y, edges with 4 Ge, and corners with 8 Ge. Through its 8 N, Y2 shares faces with 2 Y and 1 Ge, edges with 4 Ge, and corners with 5 Y and 6 Ge. Through its 4 N, Ge1 shares a face with 1 Y, edges with 2 Y, and corners with 2 Y and 5 Ge (Ge–N–Ge 112 to 162°). Through its 4 N, Ge2 shares edges with 2 Y, and corners with 4 Y and 5 Ge (Ge–N–Ge 112 to 123°).", "No moments survive from a start with parallel spins.", "The band gap is indirect, from Z to Γ. The least direct gap lies at Z."]}, "run_times": {"relaxation_and_ground_state": ["The learned potential PET-MAD, first guess at the structure, which DFT may not use (40 atoms): 16 s on 4 vCPUs (AMD EPYC).", "r²SCAN single point, 2 runs (40 atoms): 38 s (72 k-points) and 44 s (24 k-points, spin-polarised) on 4 vCPUs.", "r²SCAN relaxation (40 atoms, 24 k-points, 6 steps): 91 s on 4 vCPUs (Intel Xeon Platinum 8488C).", "r²SCAN single point with band energies (40 atoms, 24 k-points, bands at 39 k-points): 4 s on one H100 GPU.", "r²SCAN single point with band energies (40 atoms, 24 k-points, bands at 6 k-points): 29 s on 4 vCPUs (AMD EPYC).", "Together these used 15 vCPU-minutes and 4 s of an H100."]}}